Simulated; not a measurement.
{"material": "amorphous Sb₁₇Se₆₈S₁₅", "family": "selector and phase-change alloys", "design": {"base": "Se", "second": "Sb", "second_percent": 17, "third": "S", "third_percent": 15, "fourth": null, "fourth_percent": 0}, "nominal_atomic_percent": {"S": 15.0, "Sb": 17.0, "Se": 68.0}, "method": "One cell of this glass. A learned potential (a NEP) made a melt of about 100 atoms at 1400 K. The DFT code then cooled it on r²SCAN+rVV10's own forces, from 1200 to 300 K at 14 K/ps under 0.3 GPa, at Γ, with large-core PAW datasets, a cutoff of 300 eV, a smearing of 0.15 eV, steps of 7 fs and a loose convergence of the electrons. It then relaxed the atoms and the volume at 0 K, with its usual datasets. One cell's values scatter about the glass's. The load was chosen to bring six trial glasses near their measured densities when a learned potential cooled them. So fast a quench leaves more disorder than a real glass has, and the composition may really crystallise or unmix. The DFT code calculated the cells in r²SCAN+rVV10 at Γ, without spin. A cell counts as relaxed if no force is over 0.15 eV/Å. A learned potential proposes how the ions follow a strain or a field, and directions in which it slides are pinned. That can leave one cell's modulus a fifth too high. The moduli are Voigt's averages, an upper bound. Neighbours are counted within 0.4 Å of the sum of their covalent radii but not across four-membered rings, and their means are over the atoms. The mean bond length averages each kind of bond's median. The formation energy is from the elements' crystals, in the same build and at the same cutoff but on their own k-meshes, with no correction. The electrons' responses are plain r²SCAN's. ε∞ and the Born charges are by perturbation theory, on a shifted 2×2×2 mesh. The spectrum is the DFT code's, of independent electrons on a 2×2×2 mesh, with the empty bands raised by HSE06's shift. Tauc's line is fitted where α is 100,000 to 400,000 per cm. The index is at 1550 nm, from that spectrum alone. The index leaves out the defects' absorption, below the Tauc gap or under 0.25 eV in r²SCAN. From that cut up to the foot of the range of Tauc's fit, or to 0.2 eV above the cut if that is higher, ε₂ is capped by a curve of Tauc's form, (1 − cut/E)², which is scaled to meet the spectrum there, so that ε₂ falls to zero with no step. That shape is a choice. The cut, and the share of ε₂ that the cap keeps, are the whole glass's. A nearly gapless cell's index can be a fifth from the others'. In plain r²SCAN this cell's gap is 1.16 eV at Γ, but 1.06 eV on the spectrum's mesh, so a gap at Γ overstates its band gap.", "check_against_measurements": "None of these values has been checked against measurements.", "atoms_in_the_cell": {"S": 15, "Sb": 16, "Se": 66}, "density_g_per_cm3": 4.272, "youngs_modulus_gpa": null, "mean_coordination": 2.186, "mean_bond_length_angstrom": 2.444, "formation_energy_ev_per_atom": -0.021, "static_dielectric_constant": 12.429, "refractive_index": 2.754, "tauc_gap_ev": 1.637, "bulk_modulus_gpa": null, "shear_modulus_gpa": null, "electronic_dielectric_constant": 7.814, "hse06_gap_between_levels_at_gamma_ev": 1.64, "failures": [], "structure_relaxed_by_dft": {"cubic_cell_side_angstrom": 14.374, "positions_angstrom": {"S": [[10.176, 5.323, 1.145], [10.647, 2.118, 11.127], [0.245, 11.055, 11.453], [12.332, 6.973, 9.644], [0.096, 9.281, 8.415], [6.303, 8.562, 8.048], [4.915, 9.111, 11.157], [5.294, 4.899, 7.623], [12.436, 5.567, 8.148], [14.029, 13.408, 14.12], [0.305, 8.112, 4.882], [0.125, 7.767, 1.105], [13.383, 11.868, 10.157], [4.216, 6.972, 1.695], [0.093, 0.119, 7.334]], "Sb": [[1.205, 3.441, 8.438], [8.739, 3.499, 2.013], [13.204, 12.412, 1.778], [9.375, 8.622, 13.963], [7.363, 11.334, 1.934], [7.36, 3.89, 11.524], [4.463, 5.941, 5.535], [6.394, 6.072, 2.331], [1.407, 11.038, 7.258], [12.502, 4.657, 1.794], [5.022, 9.634, 4.607], [5.044, 8.649, 0.052], [7.325, 3.541, 7.352], [7.18, 9.928, 10.634], [5.335, 7.027, 9.8], [0.401, 1.211, 0.971]], "Se": [[9.607, 1.434, 0.692], [4.57, 0.137, 5.87], [10.099, 8.442, 7.919], [2.862, 14.136, 1.819], [0.881, 2.39, 4.943], [2.625, 4.851, 10.117], [8.407, 7.559, 10.685], [13.452, 6.04, 12.943], [4.849, 10.824, 1.468], [3.541, 12.325, 10.399], [2.846, 6.904, 8.958], [1.507, 9.526, 1.189], [2.513, 0.04, 10.19], [1.12, 3.447, 2.854], [6.591, 0.541, 4.845], [8.195, 0.561, 9.115], [10.18, 0.951, 5.963], [11.538, 0.378, 12.114], [4.729, 9.927, 7.3], [2.64, 9.233, 13.532], [8.311, 8.878, 1.97], [1.396, 10.02, 4.8], [11.578, 10.098, 4.306], [11.701, 9.952, 14.324], [6.997, 11.322, 4.51], [5.739, 12.917, 10.93], [5.417, 4.206, 3.909], [12.623, 2.74, 14.23], [7.91, 10.584, 13.144], [6.516, 7.538, 4.935], [11.525, 10.514, 10.183], [2.695, 3.204, 6.292], [8.837, 10.053, 6.718], [9.814, 6.461, 4.626], [9.903, 13.057, 12.355], [3.955, 1.794, 2.487], [9.666, 3.383, 12.692], [11.62, 5.974, 11.477], [10.656, 11.376, 6.02], [9.881, 12.144, 10.174], [3.657, 12.496, 4.982], [3.971, 2.367, 12.789], [6.733, 4.12, 0.415], [5.476, 13.308, 13.292], [10.515, 12.477, 1.635], [7.467, 6.345, 12.539], [12.728, 8.544, 5.778], [14.354, 3.887, 12.985], [6.007, 1.14, 13.505], [8.7, 4.438, 9.369], [8.785, 13.785, 7.203], [11.697, 3.214, 3.792], [11.391, 2.066, 7.603], [1.278, 9.259, 10.248], [0.112, 5.488, 7.339], [6.125, 0.89, 2.506], [6.144, 1.669, 8.726], [13.388, 0.363, 2.982], [11.943, 5.405, 4.704], [2.364, 0.782, 12.466], [9.73, 0.037, 2.694], [14.038, 12.667, 6.145], [12.518, 8.498, 1.655], [12.737, 0.451, 8.66], [1.796, 13.378, 3.798], [9.264, 6.444, 6.898]]}}, "notes_on_the_results": {"why_null": "Values of youngs_modulus_gpa, bulk_modulus_gpa and shear_modulus_gpa that aren't known to be sound are left out."}, "run_times": ["melt and quench on a learned NEP in LAMMPS, and an anneal on PET-MAD-S 1.6, of which only 4 hot melts are used here, 6 runs (97 to 103 atoms): 709 to 986 s each on 4 vCPUs (AMD EPYC, Intel Xeon).", "r²SCAN+rVV10 dynamics in the DFT code, for one of a quench's four stages, 16 runs (97 to 103 atoms): 221 to 325 s each on one H100.", "r²SCAN+rVV10 relaxation, 4 runs (97 to 103 atoms): 302 to 472 s each on 8 vCPUs (Intel Xeon).", "r²SCAN optical spectrum and HSE06 levels in the DFT code, 4 runs (97 to 103 atoms): 180 to 519 s each on 16 vCPUs (Intel Xeon).", "r²SCAN+rVV10 elastic constants in the DFT code, with the ions' moves proposed by the learned potential PET-MAD-S 1.6, 4 runs (97 to 103 atoms): 240 to 520 s each on 16 vCPUs (AMD EPYC, Intel Xeon).", "r²SCAN response to a field in the DFT code, 4 runs (97 to 103 atoms): 19 to 30 s each on one H100.", "r²SCAN+rVV10 force constants in the DFT code, along moves proposed by the learned potential PET-MAD-S 1.6, 4 runs (97 to 103 atoms): 134 to 416 s each on 16 vCPUs (AMD EPYC, Intel Xeon)."]}